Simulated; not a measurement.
{"formula": "Pt3ZnB", "space_group": "C2/m", "property": "electric field gradients and quadrupole couplings", "method": {"name": "r²SCAN", "program": "dft", "known_error": "These runs use's own PAW data, which differ from the ground state's."}, "notes": ["The gradients are for atoms at rest. Vzz is the tensor's principal value of largest size. A coupling is the size of eQVzz/h, for the isotope's tabulated quadrupole moment Q (Stone, IAEA, INDC(NDS)-0833, 2021). A site's number counts its element's sites in the structure's order.", "Spin–orbit coupling is left out, which can move the gradients at and beside Pt. In our tests it moved some heavy elements' by next to nothing, and Bi's in Bi₂Se₃ by over half."], "caution": "Some of these results are doubtful; see the notes after them.", "values": {"sites": {"Pt1": {"Vzz_1e21_V_per_m2": 13.8, "asymmetry": 0.28, "Vzz_axis": "along b"}, "Pt2": {"Vzz_1e21_V_per_m2": 12.7, "asymmetry": 0.71, "Vzz_axis": "at 77° to its shortest bond (to B)"}, "Zn": {"Vzz_1e21_V_per_m2": -2.42, "asymmetry": 0.14, "isotope": "67Zn", "quadrupole_coupling_size_MHz": 7.13, "highest_NQR_line_MHz": 2.13}, "B": {"Vzz_1e21_V_per_m2": 0.24, "asymmetry": 0.23, "isotope": "11B", "quadrupole_coupling_size_MHz": 0.236, "highest_NQR_line_MHz": 0.119}}}, "structure": {"cell": {"a": 6.362, "b": 12.058, "c": 3.859, "beta": 107.19}, "sites": [["Pt", "4g", 0, 0.1344, 0], ["Pt", "8j", 0.1668, 0.3528, 0.3359], ["Zn", "4i", 0.3305, 0, 0.1686], ["B", "4h", 0, 0.2123, 0.5]], "relaxed_in": "r²SCAN", "starting_structure": "a calculated one from the Alexandria database"}, "ground_state": {"method": "r²SCAN", "program": "dft", "energy_above_hull_meV_per_atom": 36, "magnetic_order": "none"}, "notes_on_the_results": {"notes": ["By Löwdin's projections in the DFT code, Pt1's d orbitals hold 8.99 electrons, and dxy + dx²−y² − (dxz + dyz)/2 − dz² is −0.16, with z along the axis of Vzz; Pt2's d orbitals hold 9.02 electrons, and dxy + dx²−y² − (dxz + dyz)/2 − dz² is −0.11, with z along the axis of Vzz. These counts move charge from anions to cations, so they compare only between sites with like neighbours, and to about 0.03 electron. A positive imbalance makes Vzz more positive, but uneven p orbitals, which aren't counted, often outweigh it.", "The gradient at Pt1 and Pt2 is what is left of large parts that cancel.", "At Zn and B, a coarser mesh of k-points may change the gradient by up to a quarter, or by 0.04 × 10²¹ V/m² where it is small.", "We haven't compared a gradient at Pt1 and Pt2 with measurement, so the known error doesn't cover it.", "The remaining notes are on the crystal's structure and ground state.", "The crystal lies 36 meV per atom above another structure of this formula, one from OQMD in space group R-3m."]}, "run_times": {"this_property": ["r²SCAN single point with electric field gradients (10 atoms, 3,000 k-points): 79 s on 16 vCPUs (Intel Xeon).", "r²SCAN single point with electric field gradients on a coarser k-mesh as a check (10 atoms, 1,440 k-points): 1.8 min on 4 vCPUs (Intel Xeon).", "r²SCAN single point (10 atoms, 648 k-points): 27 s on 16 vCPUs (Intel Xeon).", "Together these used 35 vCPU-minutes."]}}